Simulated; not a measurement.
{"formula": "AlTaO4", "space_group": "C2/m", "property": "phonon spectrum", "method": {"name": "harmonic phonons by finite displacements in r²SCAN", "program": "The DFT code for the forces and phonopy 4.13 for the interpolation, with our own scripts for the force constants and sums", "known_error": "In our tests of r²SCAN on insulators without moments, the highest optical frequency at Γ, without any longitudinal shift, was typically 1.3% from the measured one (91 crystals) and the entropy at 298 K 1.2% (62), with nine in ten within about 6 and 4%, but one soft polar mode was 30% too low."}, "notes": ["The force constants are from frozen waves at 12 distinct wavevectors, on a superlattice that is at least 12 Å across.", "The LO–TO splitting is from Born charges and ε∞ found by perturbation theory with r²SCAN.", "The optical frequencies at Γ are without the shift of the longitudinal modes.", "The sums over the modes are given whether or not the crystal survives to each temperature, and leave out anharmonicity and thermal expansion.", "An instability between the calculated wavevectors could be missed, as could a weak one to a uniform strain.", "The Debye temperature is that of a Debye spectrum with the same mean frequency, and can lie far from the usual one, which rests on the sound waves.", "The dispersion's lines are in the reciprocal axes of the conventional cell, and run from Γ up to the wave that doubles the primitive cell. A point with * is interpolated, which is least sure for the lowest branches, and can make a real mode imaginary. At ζ = 0 the longitudinal modes have their shift for that direction.", "Wavevectors q are in the reciprocal axes of the conventional cell.", "The values leave out spin–orbit coupling.", "The remaining notes are on the crystal's structure and ground state.", "A real form can lie above another if it is made at high pressure or temperature. DFT can also misrank two forms, as r²SCAN puts rutile above anatase, and hcp Co above bcc.", "In a wide-gap oxide of Ti, V, Nb, Ta, Mo or W, the gap in r²SCAN is typically 0 to 15% below the measured edge of absorption, by our tests."], "structure": {"cell": {"a": 12.131, "b": 3.779, "c": 6.457, "beta": 107.69}, "sites": [["Al", "4i", 0.2009, 0, 0.3208], ["Ta", "4i", 0.1057, 0, 0.7334], ["O", "4i", 0.0576, 0, 0.3646], ["O", "4i", 0.1413, 0, 0.026], ["O", "4i", 0.2623, 0, 0.642], ["O", "4i", 0.3585, 0, 0.2974]], "relaxed_in": "r²SCAN", "starting_structure": "a measured one from the Crystallography Open Database"}, "values": {"has_imaginary_modes": false, "highest_frequency_cm-1": 1054, "optical_frequencies_at_gamma_cm-1": [97, 136, 170, 203, 206, 241, 255, 280, 283, 313, 324, 341, 341, 352, 368, 391, 424, 436, 453, 466, 469, 493, 503, 514, 558, 570, 573, 702, 735, 806, 820, 945, 954], "highest_longitudinal_frequency_at_gamma_cm-1": 1054, "frequencies_at_zone_boundary_cm-1": {"q = (0, 0, 1/2)": [60, 68, 93, 130, 136, 158, 206, 215, 243, 264, 272, 275, 315, 325, 325, 325, 348, 371, 402, 432, 439, 473, 485, 488, 488, 507, 557, 570, 573, 622, 705, 731, 805, 828, 950, 1050], "q = (1, 0, 0)": [62, 96, 96, 114, 151, 182, 193, 226, 254, 270, 271, 287, 297, 308, 323, 345, 349, 350, 370, 428, 446, 457, 464, 491, 502, 509, 539, 569, 592, 673, 702, 735, 799, 916, 934, 979], "q = (1, 0, 1/2)": [87, 90, 110, 135, 163, 168, 211, 216, 218, 248, 260, 280, 304, 323, 328, 347, 349, 371, 374, 424, 451, 461, 486, 494, 494, 517, 551, 572, 588, 637, 705, 732, 780, 866, 969, 1011], "q = (1/2, 1/2, 0)": [105, 122, 143, 156, 179, 189, 193, 233, 245, 268, 279, 306, 336, 339, 359, 365, 380, 400, 403, 417, 418, 440, 451, 452, 492, 509, 545, 549, 664, 672, 738, 797, 844, 868, 958, 970], "q = (1/2, 1/2, 1/2)": [123, 146, 149, 159, 166, 171, 186, 245, 249, 254, 276, 306, 345, 348, 368, 372, 384, 384, 399, 408, 433, 444, 453, 458, 498, 500, 547, 551, 666, 668, 742, 778, 836, 858, 977, 986]}, "dispersion_cm-1": {"(ζ, 0, 0)": {"ζ = 0": [0, 0, 0, 97, 136, 170, 203, 207, 241, 273, 280, 283, 321, 324, 341, 348, 352, 377, 403, 424, 436, 453, 466, 469, 493, 514, 538, 569, 573, 667, 702, 735, 806, 921, 945, 964], "ζ = 1/2*": [34, 53, 94, 96, 136, 177, 200, 210, 253, 268, 278, 285, 318, 319, 329, 341, 348, 358, 382, 436, 444, 457, 461, 484, 492, 513, 539, 570, 581, 671, 701, 735, 803, 919, 939, 973], "ζ = 1": [62, 96, 96, 114, 151, 182, 193, 226, 254, 270, 271, 287, 297, 308, 323, 345, 349, 350, 370, 428, 446, 457, 464, 491, 502, 509, 539, 569, 592, 673, 702, 735, 799, 916, 934, 979]}, "(0, ζ, 0)": {"ζ = 0": [0, 0, 0, 97, 136, 170, 203, 220, 241, 255, 280, 283, 313, 341, 341, 352, 360, 368, 391, 424, 436, 453, 466, 469, 503, 514, 558, 569, 573, 615, 735, 806, 820, 891, 945, 954], "ζ = 1/2*": [111, 123, 143, 160, 168, 178, 195, 245, 256, 268, 269, 297, 337, 347, 361, 369, 369, 400, 406, 416, 423, 440, 446, 453, 490, 509, 544, 551, 664, 672, 738, 796, 844, 869, 960, 970], "ζ = 1": [62, 96, 96, 114, 151, 182, 193, 226, 254, 270, 271, 287, 297, 308, 323, 345, 349, 350, 370, 428, 446, 457, 464, 491, 502, 509, 539, 569, 592, 673, 702, 735, 799, 916, 934, 979]}, "(0, 0, ζ)": {"ζ = 0": [0, 0, 0, 97, 136, 170, 203, 207, 241, 258, 280, 283, 322, 324, 341, 342, 352, 372, 413, 424, 436, 453, 466, 492, 493, 514, 551, 569, 573, 636, 702, 735, 806, 838, 945, 1054], "ζ = 1/4*": [42, 43, 95, 97, 134, 161, 203, 208, 246, 264, 270, 280, 321, 325, 335, 340, 345, 367, 405, 429, 445, 454, 475, 490, 491, 512, 554, 571, 572, 630, 704, 733, 807, 831, 948, 1052], "ζ = 1/2": [60, 68, 93, 130, 136, 158, 206, 215, 243, 264, 272, 275, 315, 325, 325, 325, 348, 371, 402, 432, 439, 473, 485, 488, 488, 507, 557, 570, 573, 622, 705, 731, 805, 828, 950, 1050]}}, "density_of_states": {"bin_width_cm-1": 100, "percent_of_modes": [3, 16, 14, 19, 17, 10, 5, 6, 5, 5, 1]}, "mean_frequency_cm-1": 432, "mean_frequency_by_element_cm-1": {"Al": 413, "Ta": 201, "O": 495}, "debye_temperature_of_the_mean_frequency_K": 829, "widest_gap_cm-1": 13, "branch_groups": [{"branches": 34, "range_cm-1": [0, 921], "kinetic_energy_percent": {"O": 65, "Al": 17, "Ta": 17}}, {"branches": 2, "range_cm-1": [934, 1054], "kinetic_energy_percent": {"O": 95}}], "zero_point_energy_meV_per_atom": 80.4, "vibrational_free_energy_meV_per_atom": {"50 K": 80, "100 K": 79, "200 K": 73, "298 K": 60, "600 K": -12, "1000 K": -162}, "vibrational_entropy_J_per_K_mol_atoms": {"50 K": 0.6, "100 K": 3.0, "200 K": 9.4, "298 K": 15.6, "600 K": 29.7, "1000 K": 41.6}, "isochoric_heat_capacity_J_per_K_mol_atoms": {"50 K": 1.7, "100 K": 5.8, "200 K": 13.1, "298 K": 17.4, "600 K": 22.4, "1000 K": 23.9}, "isochoric_specific_heat_at_298_K_J_per_g_K": 0.384, "mean_on_site_force_constant_N_per_m": {"Al": 301, "Ta": 681, "O": 286}, "rms_displacement_along_one_axis_at_298_K_Å": {"Al": 0.06, "Ta": 0.05, "O": 0.074}, "rms_displacement_along_one_axis_at_0_K_Å": {"Al": 0.042, "Ta": 0.025, "O": 0.053}, "rms_displacement_by_axis_at_298_K_Å": {"Al": {"a": 0.059, "b": 0.065, "c": 0.056}, "Ta": {"a": 0.051, "b": 0.051, "c": 0.049}, "O": {"a": 0.073, "b": 0.078, "c": 0.069}}}, "measured": ["Measured: heat capacity 97.08 J/(mol K) (polycrystal, 273 K, DSC)."], "ground_state": {"method": "r²SCAN", "program": "dft", "energy_above_hull_meV_per_atom": 7, "magnetic_order": "none"}, "notes_on_the_results": {"notes": ["The zone's boundary is listed only where a wave doubles the cell. The softest mode there has 78% of its kinetic energy on Ta and 16% on O, and moves the atoms mostly along b.", "The remaining notes are on the crystal's structure and ground state.", "The crystal lies 7 meV per atom above another structure of this formula, a measured one (COD 9004254) in space group Pbcn."]}, "run_times": {"this_property": ["r²SCAN single point, 97 runs: from 6 s (12 atoms, 72 k-points) to 33 s (24 atoms, 36 k-points) on 4 vCPUs (AMD EPYC), summing to 27 min.", "r²SCAN single point, 81 runs: from 11 s (36 atoms, 24 k-points) to 56 s (72 atoms, 12 k-points) on 16 vCPUs, summing to 33 min.", "r²SCAN DFPT permittivity and Born charges with their ground state (12 atoms, 72 k-points, further k-points of its own for the field's response): 6 s on 16 vCPUs (AMD EPYC).", "phonopy, phonon spectrum and thermal properties from given force constants (12 atoms): 6 s on 4 vCPUs (AMD EPYC).", "phonopy, phonon density of states from given force constants (12 atoms): 4 s on 4 vCPUs (AMD EPYC).", "phonopy, phonon dispersion from given force constants (12 atoms): 2 s on 4 vCPUs (AMD EPYC).", "Together these used 11 vCPU-hours."]}}